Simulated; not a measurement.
{"formula": "RbCuCrF6", "space_group": "C2", "property": "band gap and magnetic moments under pressure", "method": {"name": "r²SCAN+U (U = 1 eV on Cr), from cells of slightly less and more volume with the shape and atoms relaxed, at 0 K", "program": "dft", "known_error": "In our tests of r²SCAN on nine mostly stiff crystals without moments, the gap's dE/d ln V was on average 1.0 eV from the measured one and its dE/dP 7 meV per GPa, though a soft crystal's error per GPa can be many times that, and those tests say nothing of a magnet's slopes."}, "notes": ["The remaining notes are on the crystal's structure and ground state.", "r²SCAN+U can choose the wrong magnetic order, or give one to a crystal that really has none."], "caution": "Some of these results are doubtful; see the notes after them.", "structure": {"cell": {"a": 9.938, "b": 10.535, "c": 6.962, "beta": 132.36}, "sites": [["Rb", "2a", 0, 0, 0], ["Rb", "2b", 0, 0.2676, 0.5], ["Cu", "4c", 0.0001, 0.6655, 0.253], ["Cr", "4c", 0.2495, 0.9193, 0.7481], ["F", "2a", 0, 0.3664, 0], ["F", "2a", 0, 0.7296, 0], ["F", "2b", 0, 0.5942, 0.5], ["F", "2b", 0, 0.9756, 0.5], ["F", "4c", 0.1973, 0.7892, 0.8811], ["F", "4c", 0.2068, 0.5519, 0.391], ["F", "4c", 0.2132, 0.8094, 0.5025], ["F", "4c", 0.2205, 0.5328, 0.0156]], "relaxed_in": "r²SCAN+U (U = 1 eV on Cr)", "starting_structure": "a calculated one from the Materials Project"}, "values": {"gap_slope_with_pressure_meV_per_GPa": -7.3, "gap_slope_with_log_volume_eV": 0.33, "least_direct_gap_slope_with_log_volume_eV": 0.33, "log_moment_slope_with_log_volume": 0.02, "hydrostatic_bulk_modulus_GPa": 44.8}, "ground_state": {"method": "r²SCAN+U", "program": "dft", "energy_above_hull_meV_per_atom": 15, "band_gap_eV": 1.1, "magnetic_order": "antiferromagnetic"}, "notes_on_the_results": {"notes": ["With 2% less and more volume (steps of 0.02 in ln V), and the shape and atoms relaxed, in the same magnetic order, the pressure changes by +0.93 and −0.86 GPa, which is a bulk modulus of 44.8 GPa. Each 1% of volume changes a by 0.07%, b by 0.58% and c by 0.31%, and the angles too.", "The r²SCAN+U gap changes by −6 meV when squeezed and by +7 meV when stretched, so dE/d ln V is 0.33 eV and dE/dP is −7.3 meV per GPa.", "The gap stays direct, so the least direct gap has nearly the same slope.", "The integral of the spin density's size, which is 0.45 μB per atom, changes by −0.04% when squeezed and by +0.05% when stretched, so d ln m/d ln V is 0.02.", "Its elastic constants didn't settle whether the structure is mechanically stable, and these results are for it with its symmetry kept.", "A slope of under 1 eV in the volume is within the method's error, so even its sign is unsure.", "The remaining notes are on the crystal's structure and ground state.", "The crystal's relaxation began in space group Imma with 18 atoms in the primitive cell, and didn't keep that symmetry.", "The crystal lies 15 meV per atom above another structure of this formula, one built by analogy with a form of KCuCrF₆, in space group P2_1/c.", "The crystal has moments on Cu, which has no U, and in our tests on such compounds the gap in r²SCAN+U was typically a third of HSE06's."]}, "run_times": {"this_property": ["r²SCAN+U relaxation in a fixed cell, 9 runs (36 atoms, 75 k-points, spin-polarised): from 2.0 min (4 steps) to 3.5 min (5 steps) on 16 vCPUs (Intel Xeon), summing to 23 min.", "r²SCAN+U single point with band energies, 3 runs (36 atoms, 75 k-points, spin-polarised): from 80 s to 1.9 min (both of those: bands at 31 k-points) on 16 vCPUs (Intel Xeon), summing to 4.8 min.", "Together these used 7.5 vCPU-hours."]}}